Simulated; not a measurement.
{"formula": "SrMgSn(PO4)2", "space_group": "P-1", "property": "elastic stiffness", "method": {"name": "r²SCAN, from the stresses under strains of about 1% with the atoms relaxed, at 0 K", "program": "dft", "known_error": "In our tests of r²SCAN on semiconductors and insulators without moments, the bulk modulus was typically 6% from the measured one (167 crystals), and the shear modulus 4%, mostly too high (57)."}, "notes": ["The constants are the independent ones, in Voigt's notation, with x along a and y in the plane of a and b.", "The first three moduli are a polycrystal's, as Hill's means of Reuss's and Voigt's bounds, and they give the sound speeds and the Debye temperature. The hydrostatic bulk modulus is a single crystal's, in the limit of zero pressure. The minimum conductivity is Cahill's estimate of what vibrations alone would carry in the same solid fully disordered, at high temperature, and isn't the crystal's.", "An elastically stable crystal can still have unstable vibrations.", "The values leave out spin–orbit coupling.", "The remaining notes are on the crystal's structure and ground state.", "The gap in r²SCAN is typically 20 to 30% too narrow, by our tests."], "caution": "Some of these results are doubtful; see the notes after them.", "structure": {"cell": {"a": 5.393, "b": 8.337, "c": 9.518, "alpha": 110.28, "beta": 106.14, "gamma": 92.78}, "sites": [["Sr", "2i", 0.1065, 0.2588, 0.5049], ["Mg", "2i", 0.3832, 0.6963, 0.8863], ["Sn", "2i", 0.0182, 0.8381, 0.1218], ["P", "2i", 0.1809, 0.5157, 0.2458], ["P", "2i", 0.4484, 0.9821, 0.7361], ["O", "2i", 0.0517, 0.6019, 0.8995], ["O", "2i", 0.1399, 0.7073, 0.2743], ["O", "2i", 0.1621, 0.4877, 0.3921], ["O", "2i", 0.2394, 0.0436, 0.6328], ["O", "2i", 0.312, 0.0631, 0.3198], ["O", "2i", 0.3126, 0.8277, 0.7532], ["O", "2i", 0.4417, 0.4887, 0.2128], ["O", "2i", 0.4144, 0.8671, 0.0988]], "relaxed_in": "r²SCAN", "starting_structure": "a calculated one from the Alexandria database"}, "values": {"bulk_modulus_GPa": 35.2, "shear_modulus_GPa": 23.0, "young_modulus_GPa": 56.7, "poisson_ratio": 0.23, "elastically_stable": true, "elastic_constants_GPa": {"C11": 79.0, "C12": 31.0, "C13": 20.2, "C22": 74.7, "C23": 24.8, "C33": 71.8, "C44": 23.4, "C55": 28.1, "C66": 30.0, "C14": -1.6, "C15": -25.4, "C16": -15.1, "C24": -1.9, "C25": -4.2, "C26": -5.6, "C34": 4.5, "C35": -16.0, "C36": -11.7, "C45": -7.0, "C46": -4.8, "C56": 7.7}, "density_g_per_cm3": 3.67, "hydrostatic_bulk_modulus_GPa": 28.5, "bulk_modulus_bounds_GPa": [28.5, 41.9], "shear_modulus_bounds_GPa": [19.8, 26.3], "universal_anisotropy_index": 2.1, "bulk_over_shear_modulus": 1.53, "young_moduli_along_x_y_z_GPa": [41.6, 54.5, 54.3], "linear_compressibilities_along_x_y_z_per_TPa": [17.1, 3.87, 14.1], "longitudinal_sound_speed_km_per_s": 4.24, "transverse_sound_speed_km_per_s": 2.51, "mean_sound_speed_km_per_s": 2.78, "debye_temperature_K": 338, "minimum_lattice_thermal_conductivity_W_per_m_K": 0.86}, "ground_state": {"method": "r²SCAN", "program": "dft", "energy_above_hull_meV_per_atom": 46, "magnetic_order": "none"}, "notes_on_the_results": {"notes": ["The crystal is so anisotropic that its polycrystal's bulk modulus, and what follows from that, is only a rough guide.", "The remaining notes are on the crystal's structure and ground state.", "The crystal's relaxation moved far from the starting structure."]}, "run_times": {"this_property": ["r²SCAN relaxation in a fixed cell for the elastic constants, 13 runs (26 atoms, 54 k-points): from 22 s (5 steps) to 56 s (7 steps) on 16 vCPUs, summing to 7.8 min."]}}